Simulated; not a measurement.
{"material": "Pbcn W₂C(111) on Pm-3m TiRu(100)", "family": "joints between two conductors", "design": {"substrate": "TiRu", "film": "W2C", "fit": 1}, "method": "One abrupt interface between two stoichiometric slabs in vacuum, at 0 K, with the film strained to the substrate. Indices are on the axes of each space group's standard setting. Each crystal was relaxed beforehand in r²SCAN+rVV10 in VASP. The learned potential PET-MAD ranked its faces and endings, and with D3 chose the arrangement, and but for magnetic metals and some other magnets set the film's thinning and inner displacements and each slab's far face, which DFT holds as they are. r²SCAN+rVV10 in our DFT code (PAW, 480 eV, dipole correction) relaxed up to 6 Å on each side of the interface, and the same atoms of each slab alone, for up to three pairs of endings. The values are those of the pair with the highest work of separation less the cost of its two cuts, which is the potential's less what the bare slabs gain in DFT.", "check_against_measurements": {"summary": "The works were compared with published values for 30 pairs. The 6 pairs of solid elements, whose values rest on estimated surface energies, were 0.27 J/m² off (root mean square), but the 24 of a metal on a carbide, nitride or boride, mostly measured as liquid drops and then raised by 28% (the median by which the solid metals' calculated surface energies exceed their liquids' measured surface tensions), were 1.3 J/m² too high on average, and their differences hardly beat predicting none (1.15 against 1.26 J/m²). The work functions of 41 faces, nearly all of elements, were 0.31 eV off, and 0.11 eV too low on average. Works between other compounds, and the distance, are unchecked. About a fifth of the library was added after this comparison: most of its magnets, ordered alloys and semimetals, every crystal of over 24 atoms, and those with Pr, Nd or a noble gas.", "properties": {"work of separation": {"bar": "missed, with an error in a change of 1.18 J/m², against a bar of 0.45 and 1.44 for predicting no change", "least_change_taken_as_resolved": "1.45 J/m²"}, "contact potential": {"bar": "missed, with an error in a change of 0.41 eV, against a bar of 0.30 and 0.82 for predicting no change", "least_change_taken_as_resolved": "0.45 eV"}}}, "warnings": ["Nothing tests how far the two crystals would react in time, or whether this interface could be grown. Other faces, endings or oxygen contents can give very different values."], "substrate": {"formula": "TiRu", "space_group": "Pm-3m", "lattice_lengths_A": [3.064, 3.064, 3.064], "face": "(100)", "cells_in_the_ending": 1, "outer_planes_before_relaxing": "Ru, Ti at 1.5 Å", "on_the_relaxed_bare_face": "each element's outermost atom lies at a depth of 0.0 Å for Ru and 1.3 Å for Ti", "bare_work_function_eV": 3.89}, "film": {"formula": "W2C", "space_group": "Pbcn", "lattice_lengths_A": [4.705, 6.063, 5.194], "face": "(111)", "cells_in_the_ending": 1, "outer_planes_before_relaxing": "W₂, W₂ at 0.9 Å, WC₂ at 1.3 Å, WC₂ at 1.9 Å", "on_the_relaxed_bare_face": "each element's outermost atom lies at a depth of 0.0 Å for W and 0.8 Å for C", "note": "The lattice lengths are the unstrained crystal's, and the bare levels the strained film's.", "bare_work_function_eV": 4.46}, "fit": "2 cells of W₂C(111) on 10 of TiRu(100), with [10-1] along [012], in 93.9 Å² and 176 atoms; the film is strained by +0.3% and −4.5% in the plane and +2.2% along its normal", "values": {"work_of_separation_J_per_m2": 5.03, "shortest_distance_across_A": 2.22, "contact_potential_eV": 0.57}, "standard_errors": {"work_of_separation_J_per_m2": 0.12, "contact_potential_eV": 0.1}, "definitions": {"work_of_separation_J_per_m2": "The energy to part the interface into two relaxed slabs, with the film still strained.", "shortest_distance_across_A": "The shortest distance between an atom of the substrate and one of the film.", "contact_potential_eV": "The film's work function less the substrate's, on the bare faces that join.", "standard_errors": "Rough allowances for tied endings, a field in a slab, charge in r²SCAN's bands or a semimetal's gap on the k-mesh. They aren't statistical, and leave out the method's own error."}, "search": ["the learned potential PET-MAD, with D3's dispersion, relaxed 96 placings of 6 pairs of endings, and has a work of separation of 5.48 J/m² for this one", "TiRu ends, before relaxing and in one cell of its face, in Ru, Ti at 1.5 Å", "W₂C ends, before relaxing and in one cell of its face, in W₂, W₂ at 0.9 Å, WC₂ at 1.3 Å, WC₂ at 1.9 Å"], "other_endings": ["in the same DFT with TiRu ending in Ti, Ru at 1.5 Å, which ranks 0.24 J/m² behind: contact potential +0.38 eV and work of separation 4.80 J/m², with a bare work function of 4.08 eV for TiRu and C–Ti nearest across (its joined cell's furthest atom, of W, moved 0.61 Å)", "in the same DFT with TiRu ending in Ti, Ru at 1.5 Å and W₂C ending in W, W₂ at 0.7 Å, WC₂ at 1.1 Å, WC₂ at 1.7 Å (the cut goes through a plane of W₂, and leaves it partly filled, with W), which ranks 0.51 J/m² behind: contact potential +0.16 eV and work of separation 4.46 J/m², with a bare work function of 4.08 eV for TiRu, a bare work function of 4.24 eV for W₂C and C–Ti nearest across (its joined cell's furthest atom, of Ti, moved 1.07 Å)", "another pair of endings ties with the first, in this ranking or in the potential's alone, so its values could have come first"], "bonding": "shortest distance across 2.22 Å (C–Ru, the film's atom first); contacts within 1.17 times their covalent radii and 0.7 Å of both atoms' shortest: C–Ru 4.3 per nm² at 2.22–2.47 Å, W–Ru 29.8 per nm² at 2.40–3.11 Å, W–Ti 5.3 per nm² at 2.78–3.37 Å", "structure": {"cell_A": [[3.064, 6.127, 0.0], [-12.254, 6.127, 0.0], [0.0, 0.0, 38.4]], "symbols": "Ti Ru Ti Ru Ti Ru Ti Ru Ti Ru Ti Ru Ti Ru Ti Ru Ti Ru Ti Ru Ti Ru Ti Ru Ti Ru Ti Ru Ti Ru Ti Ru Ti Ru Ti Ru Ti Ru Ti Ru Ti Ru Ti Ru Ti Ru Ti Ru Ti Ru Ti Ru Ti Ru Ti Ru Ti Ru Ti Ru Ti Ru Ti Ru Ti Ru Ti Ru Ti Ru Ti Ru Ti Ru Ti Ru Ti Ru Ti Ru W W C C W W C C W W W W W W C C W W C C W W W W W W C C W W C C W W W W W W C C W W C C W W W W W W C C W W C C W W W W W W C C W W C C W W W W W W C C W W C C W W W W W W C C W W C C W W W W", "substrate_atoms": 80, "positions_from_the_learned_potential_A": [[-9.19, 6.13, 7.55], [-7.66, 7.66, 8.97], [-9.19, 6.13, 10.55], [-7.66, 7.66, 12.06], [-9.19, 6.14, 13.61], [-7.66, 7.69, 15.08], [-9.11, 6.21, 16.67], [-7.53, 7.59, 18.01], [-9.19, 9.19, 7.55], [-7.66, 10.72, 8.97], [-9.19, 9.19, 10.55], [-7.66, 10.72, 12.06], [-9.19, 9.21, 13.65], [-7.65, 10.74, 15.13], [-9.17, 9.28, 16.78], [-7.28, 10.77, 18.08], [-6.12, 3.07, 7.55], [-4.59, 4.59, 8.97], [-6.13, 3.06, 10.55], [-4.59, 4.59, 12.06], [-3.06, 9.18, 13.57], [-4.6, 4.57, 15.04], [-3.13, 9.14, 16.59], [-4.73, 4.41, 17.92], [-6.12, 6.13, 7.55], [-4.59, 7.66, 8.97], [-6.13, 6.13, 10.55], [-4.59, 7.66, 12.06], [-6.14, 6.13, 13.57], [-4.6, 7.65, 15.08], [-6.1, 6.14, 16.6], [-4.69, 7.7, 18.2], [-6.12, 9.19, 7.55], [-7.66, 4.59, 8.97], [-6.13, 9.19, 10.55], [-7.66, 4.59, 12.06], [-6.13, 9.2, 13.59], [-7.65, 4.61, 15.07], [-6.05, 9.21, 16.64], [-7.53, 4.66, 18.13], [-3.06, 3.07, 7.55], [-1.53, 4.59, 8.97], [-3.06, 3.06, 10.55], [-1.53, 4.59, 12.06], [-3.06, 3.05, 13.59], [-1.53, 4.57, 15.11], [-3.1, 3.0, 16.6], [-1.7, 4.55, 18.11], [-3.06, 6.13, 7.55], [-1.53, 7.66, 8.97], [-3.06, 6.13, 10.55], [-1.53, 7.66, 12.06], [-3.06, 6.11, 13.58], [-1.54, 7.62, 15.08], [-3.13, 6.09, 16.57], [-1.71, 7.6, 18.05], [-12.25, 6.13, 7.55], [-10.72, 7.66, 8.97], [-12.25, 6.13, 10.55], [-10.72, 7.66, 12.06], [-0.0, 0.0, 13.64], [-10.72, 7.69, 15.18], [0.01, 0.02, 16.68], [-10.65, 7.78, 18.32], [0.0, 3.07, 7.55], [1.53, 4.59, 8.97], [0.0, 3.06, 10.55], [1.53, 4.59, 12.06], [0.0, 3.06, 13.65], [1.53, 4.6, 15.2], [-0.01, 3.06, 16.8], [1.28, 4.59, 18.4], [0.0, 6.13, 7.55], [-1.53, 1.53, 8.97], [0.0, 6.13, 10.55], [-1.53, 1.53, 12.06], [0.0, 6.12, 13.63], [-1.53, 1.51, 15.14], [-0.03, 6.1, 16.75], [-1.54, 1.51, 18.22], [-11.8, 5.91, 30.77], [-0.27, 2.73, 30.57], [-8.03, 10.12, 30.71], [-1.29, 0.97, 30.85], [0.81, 5.4, 30.14], [-7.5, 8.26, 29.99], [1.49, 3.42, 29.93], [-8.61, 6.51, 30.0], [-6.43, 10.82, 29.54], [-10.23, 7.59, 29.36], [-9.2, 10.26, 28.83], [-0.69, 0.89, 28.59], [0.37, 3.55, 27.97], [-8.0, 6.41, 27.76], [-11.3, 7.72, 27.54], [-9.03, 4.64, 27.5], [-6.99, 8.98, 27.29], [-10.7, 5.81, 26.98], [-1.74, 0.95, 26.72], [-8.65, 10.14, 26.75], [-9.66, 8.36, 26.47], [1.91, 5.11, 26.27], [-0.11, 1.7, 25.69], [-8.47, 4.48, 25.48], [-7.4, 7.16, 24.9], [-8.07, 10.04, 24.7], [0.81, 5.22, 24.47], [-9.1, 8.27, 24.42], [-10.11, 6.48, 24.22], [1.48, 3.3, 23.94], [-6.41, 10.7, 23.62], [0.47, 1.51, 23.71], [2.49, 5.86, 23.49], [-1.25, 2.63, 23.2], [-0.22, 5.3, 22.63], [-8.55, 8.03, 22.37], [-7.51, 10.85, 21.83], [-11.27, 7.56, 21.7], [-6.99, 8.86, 21.29], [-9.25, 11.91, 21.49], [1.97, 4.0, 21.26], [1.33, 6.95, 21.01], [-9.83, 8.19, 20.47], [0.45, 5.07, 20.44], [-0.56, 3.29, 20.24], [-9.07, 6.25, 20.03], [-8.3, 9.17, 19.71], [-8.91, 11.99, 19.46], [-4.14, 5.91, 30.77], [-4.86, 8.86, 30.57], [-3.43, 4.0, 30.71], [-5.88, 7.09, 30.85], [-6.85, 5.4, 30.14], [-2.91, 2.13, 29.99], [-6.17, 3.42, 29.93], [-0.95, 6.51, 30.0], [-1.84, 4.7, 29.54], [-2.58, 7.59, 29.36], [-4.6, 4.14, 28.83], [-5.29, 7.02, 28.59], [-4.23, 9.68, 27.97], [-0.34, 6.41, 27.76], [-3.65, 7.72, 27.54], [-1.37, 4.64, 27.5], [-2.4, 2.85, 27.29], [-3.04, 5.81, 26.98], [-6.34, 7.07, 26.72], [-4.05, 4.02, 26.75], [-2.0, 8.36, 26.47], [-5.75, 5.11, 26.27], [-4.7, 7.82, 25.69], [-0.81, 4.48, 25.48], [0.23, 7.2, 24.91], [-3.52, 3.94, 24.69], [-6.84, 5.22, 24.4], [-1.47, 8.3, 24.41], [-2.51, 6.52, 24.2], [-6.2, 3.32, 23.86], [-1.85, 4.59, 23.67], [-4.16, 7.66, 23.61], [-5.2, 5.89, 23.33], [-5.86, 8.75, 23.11], [-7.87, 5.32, 22.49], [-3.97, 2.03, 22.36], [-2.93, 4.73, 21.89], [-3.59, 7.71, 21.53], [-2.27, 2.81, 21.4], [-4.62, 5.88, 21.32], [-5.65, 4.08, 20.92], [-6.32, 6.96, 20.69], [-1.99, 8.27, 20.35], [-7.3, 5.16, 20.29], [-5.35, 9.54, 20.24], [-1.18, 6.29, 20.21], [-3.31, 2.97, 19.66], [-3.64, 5.84, 19.5]], "relaxed_positions_A": [[-9.19, 6.13, 7.55], [-7.66, 7.66, 8.97], [-9.19, 6.13, 10.55], [-7.66, 7.66, 12.06], [-9.2, 6.15, 13.6], [-7.65, 7.69, 15.09], [-9.12, 6.24, 16.66], [-7.45, 7.58, 18.02], [-9.19, 9.19, 7.55], [-7.66, 10.72, 8.97], [-9.19, 9.19, 10.55], [-7.66, 10.72, 12.06], [-9.19, 9.21, 13.64], [-7.64, 10.74, 15.14], [-9.16, 9.28, 16.8], [-7.22, 10.77, 18.1], [-6.12, 3.07, 7.55], [-4.59, 4.59, 8.97], [-6.13, 3.06, 10.55], [-4.59, 4.59, 12.06], [-3.06, 9.18, 13.56], [-4.61, 4.56, 15.03], [-3.12, 9.12, 16.58], [-4.76, 4.43, 17.9], [-6.12, 6.13, 7.55], [-4.59, 7.66, 8.97], [-6.13, 6.13, 10.55], [-4.59, 7.66, 12.06], [-6.13, 6.13, 13.56], [-4.6, 7.65, 15.07], [-6.11, 6.12, 16.58], [-4.7, 7.7, 18.21], [-6.12, 9.19, 7.55], [-7.66, 4.59, 8.97], [-6.13, 9.19, 10.55], [-7.66, 4.59, 12.06], [-6.14, 9.21, 13.58], [-7.65, 4.61, 15.07], [-6.04, 9.21, 16.63], [-7.52, 4.67, 18.11], [-3.06, 3.07, 7.55], [-1.53, 4.59, 8.97], [-3.06, 3.06, 10.55], [-1.53, 4.59, 12.06], [-3.05, 3.04, 13.58], [-1.53, 4.57, 15.12], [-3.09, 2.99, 16.6], [-1.72, 4.56, 18.11], [-3.06, 6.13, 7.55], [-1.53, 7.66, 8.97], [-3.06, 6.13, 10.55], [-1.53, 7.66, 12.06], [-3.06, 6.1, 13.57], [-1.54, 7.62, 15.07], [-3.14, 6.08, 16.56], [-1.72, 7.58, 18.04], [-12.25, 6.13, 7.55], [-10.72, 7.66, 8.97], [-12.25, 6.13, 10.55], [-10.72, 7.66, 12.06], [0.0, 0.0, 13.63], [-10.71, 7.7, 15.18], [-0.0, 0.01, 16.68], [-10.68, 7.76, 18.34], [0.0, 3.07, 7.55], [1.53, 4.59, 8.97], [0.0, 3.06, 10.55], [1.53, 4.59, 12.06], [0.01, 3.06, 13.63], [1.53, 4.6, 15.19], [-0.02, 3.04, 16.78], [1.21, 4.6, 18.43], [0.0, 6.13, 7.55], [-1.53, 1.53, 8.97], [0.0, 6.13, 10.55], [-1.53, 1.53, 12.06], [0.01, 6.11, 13.61], [-1.53, 1.51, 15.14], [-0.04, 6.11, 16.74], [-1.53, 1.51, 18.22], [-11.81, 5.94, 30.78], [-0.27, 2.76, 30.58], [-8.03, 10.15, 30.71], [-1.29, 0.99, 30.86], [0.8, 5.42, 30.14], [-7.51, 8.28, 30.0], [1.49, 3.44, 29.94], [-8.61, 6.53, 30.01], [-6.44, 10.85, 29.55], [-10.24, 7.62, 29.37], [-9.2, 10.29, 28.84], [-0.7, 0.92, 28.6], [0.36, 3.57, 27.98], [-8.01, 6.43, 27.77], [-11.31, 7.74, 27.55], [-9.04, 4.66, 27.51], [-7.0, 9.0, 27.3], [-10.71, 5.83, 26.99], [-1.74, 0.97, 26.73], [-8.65, 10.17, 26.76], [-9.67, 8.39, 26.48], [1.91, 5.14, 26.28], [-0.11, 1.72, 25.7], [-8.47, 4.51, 25.49], [-7.43, 7.18, 24.91], [-8.09, 10.06, 24.72], [0.81, 5.25, 24.48], [-9.11, 8.29, 24.43], [-10.14, 6.5, 24.21], [1.47, 3.32, 23.96], [-6.43, 10.7, 23.63], [0.45, 1.54, 23.7], [2.47, 5.89, 23.46], [-1.26, 2.64, 23.21], [-0.25, 5.37, 22.67], [-8.58, 8.06, 22.37], [-7.5, 10.86, 21.84], [-11.27, 7.56, 21.7], [-7.0, 8.89, 21.29], [-9.24, 11.91, 21.46], [1.94, 4.0, 21.29], [1.34, 6.96, 21.01], [-9.85, 8.2, 20.44], [0.43, 5.08, 20.46], [-0.6, 3.3, 20.23], [-9.08, 6.25, 20.03], [-8.32, 9.16, 19.69], [-8.94, 11.95, 19.43], [-4.15, 5.94, 30.78], [-4.87, 8.88, 30.58], [-3.44, 4.02, 30.71], [-5.89, 7.12, 30.86], [-6.86, 5.42, 30.14], [-2.91, 2.16, 30.0], [-6.17, 3.44, 29.94], [-0.95, 6.53, 30.01], [-1.84, 4.72, 29.55], [-2.58, 7.62, 29.37], [-4.61, 4.16, 28.84], [-5.29, 7.04, 28.6], [-4.23, 9.7, 27.98], [-0.35, 6.43, 27.77], [-3.65, 7.74, 27.55], [-1.38, 4.66, 27.51], [-2.4, 2.88, 27.3], [-3.05, 5.83, 26.99], [-6.34, 7.1, 26.73], [-4.06, 4.04, 26.76], [-2.01, 8.39, 26.48], [-5.75, 5.14, 26.28], [-4.71, 7.85, 25.7], [-0.81, 4.51, 25.49], [0.22, 7.21, 24.92], [-3.52, 3.95, 24.73], [-6.84, 5.24, 24.42], [-1.49, 8.3, 24.44], [-2.53, 6.54, 24.23], [-6.19, 3.34, 23.87], [-1.85, 4.6, 23.69], [-4.17, 7.69, 23.62], [-5.2, 5.9, 23.32], [-5.91, 8.75, 23.12], [-7.89, 5.36, 22.55], [-3.99, 2.05, 22.38], [-2.95, 4.74, 21.93], [-3.61, 7.72, 21.57], [-2.28, 2.81, 21.4], [-4.63, 5.88, 21.32], [-5.69, 4.08, 20.96], [-6.33, 6.97, 20.77], [-1.97, 8.27, 20.39], [-7.3, 5.18, 20.26], [-5.35, 9.55, 20.24], [-1.21, 6.28, 20.22], [-3.31, 2.98, 19.65], [-3.64, 5.81, 19.5]], "largest_force_eV_per_A": 0.041}, "run_times": ["structure search with the learned potential PET-MAD and D3 (176 atoms): 676 s on 16 vCPUs (AMD EPYC).", "r²SCAN+rVV10 relaxation of a slab in our DFT code, 7 runs (80 to 176 atoms): 103 to 1,537 s each on 16 vCPUs (Intel Xeon).", "r²SCAN+rVV10 single point of a slab in our DFT code, 3 runs (176 atoms): 251 to 350 s each on 60 vCPUs (Intel Xeon).", "r²SCAN+rVV10 single point of a slab in our DFT code, 4 runs (80 to 96 atoms): 55 to 161 s each on 16 vCPUs (Intel Xeon)."]}